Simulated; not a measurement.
{"material": "amorphous In₃₈Zn₃₈Al₂₄ oxide", "family": "amorphous oxide semiconductors", "design": {"base": "Zn", "second": "Al", "second_percent": 24, "third": "In", "third_percent": 38, "fourth": null, "fourth_percent": 0}, "nominal_atomic_percent": {"Al": 10.39, "In": 16.45, "O": 56.71, "Zn": 16.45}, "method": "The learned potential PET-MAD-S 1.6 cooled 6 melts of about 97 atoms (starting temperature 3200 to 3500 K) at 70 to 77 K/ps, with its pressure corrected to DFT's, to 45% of their starting temperature, and then to 300 K in a few ps. r²SCAN+rVV10 then relaxed each glass's atoms and volume at 0 K. Springs kept the hot anions from pairing. So fast a quench leaves more disorder than a real glass has, and the composition may really crystallise or unmix. VASP then calculated the cells in r²SCAN+rVV10 at one k-point, without spin. A cell counts as relaxed if no force is over 0.15 eV/Å. A learned potential proposes how the ions follow a strain or a field, and directions in which it slides are pinned. That can leave one cell's modulus a fifth too high. The moduli are Voigt's averages, an upper bound. Neighbours are counted within 1.32 times the cation's usual distance to its three nearest anions, and their means are over the cations. The mean bond length averages each kind of bond's median. The formation energy is from the elements' crystals and molecules, whose runs had their own cutoff and k-meshes, with no correction. The electrons' responses are plain r²SCAN's. ε∞ is from our DFT code, by perturbation theory on a 3×3×3 mesh, with the cells as VASP had relaxed them. The ions' part of κ is VASP's, with Born charges from a finite field at one k-point. The spectrum is VASP's, of independent electrons on a 3×3×3 mesh, with the empty bands raised by HSE06's shift. Tauc's line is fitted where α is 30,000 to 200,000 per cm, and no gap is given where it ends well below the cells' lowest transitions. The index is at 633 nm, from our DFT code's ε∞, with that spectrum's dispersion.", "check_against_measurements": {"summary": "Against measurements on dense films and bulk glasses of oxides and oxynitrides, this method's mean error, and its root-mean-square error in a change, were: density 1% low and 5% (45 cases); Young's modulus 18% low and 21% (29 cases); index 1% high and 3% (34 cases); dielectric constant κ 3% low and 37% (76 cases); Tauc gap 13% low and 23% (31 cases, and 1 with no value). Over amorphous materials of all sorts, they were 1% high and 2% for 50 bond lengths, and 1% high and 13% for 53 coordination numbers. No formation energy or thermal conductivity was compared. Those cases had ε∞ from VASP's finite field at one k-point, so the index and κ with our DFT code's ε∞ haven't been compared with measurements.", "properties": {"density": {"bar": "met", "least_change_taken_as_resolved": "12%"}, "Young's modulus": {"bar": "missed, with an error in a change of 21% (23% among films), against a bar of 11% and 64% for predicting no change", "least_change_taken_as_resolved": "26%"}, "refractive index": {"bar": "missed, with an error in a change of 4.1% among films, against a bar of 3.5% and 19% for predicting no change", "least_change_taken_as_resolved": "7%"}, "dielectric constant κ": {"bar": "missed, with an error in a change of 37% (45% among films), against a bar of 15% and 90% for predicting no change", "least_change_taken_as_resolved": "57%"}, "mean bond length": {"bar": "missed, with an error in a change of 2.7% among films, against a bar of 2% and 22% for predicting no change", "least_change_taken_as_resolved": "4%"}, "mean coordination number": {"bar": "missed, with an error in a change of 13% (15% among films), against a bar of 10% and 69% for predicting no change", "least_change_taken_as_resolved": "17%"}}}, "density_g_per_cm3": {"mean": 5.579, "standard_error": 0.053, "cells": 6}, "youngs_modulus_gpa": {"mean": 108.937, "standard_error": 3.198, "cells": 6}, "refractive_index": {"mean": 2.015, "standard_error": 0.01, "cells": 4}, "static_dielectric_constant": {"mean": 13.671, "standard_error": 0.604, "cells": 4}, "mean_coordination": {"mean": 4.786, "standard_error": 0.045, "cells": 6}, "mean_bond_length_angstrom": {"mean": 2.021, "standard_error": 0.004, "cells": 6}, "formation_energy_ev_per_atom": {"mean": -2.066, "standard_error": 0.006, "cells": 6}, "reuss_lower_bound_on_youngs_modulus_gpa": 98.956, "neighbours": {"Al": {"O": {"number": 4.333, "median_distance_angstrom": 1.784}}, "In": {"O": {"number": 5.573, "median_distance_angstrom": 2.162}}, "O": {"Al": {"number": 0.788, "median_distance_angstrom": 1.784}, "In": {"number": 1.621, "median_distance_angstrom": 2.162}, "Zn": {"number": 1.245, "median_distance_angstrom": 1.989}}, "Zn": {"O": {"number": 4.281, "median_distance_angstrom": 1.989}}}, "notes_on_the_results": {"remarks": ["HSE06's highest filled and lowest empty levels at Γ, which may be a defect's, lie 2.71, 2.79, 2.74, 2.82 eV apart in the cells. It puts the six levels on each side of the gap 1.20 eV further apart, on average, than r²SCAN does.", "No Tauc gap is given, since the fitted line ends below the cells' lowest transitions.", "The cells' own indices are 2.006, 2.026, 1.992, 2.036, and those cells' mean density is 5.595 g/cm³."]}, "run_times": ["r²SCAN response to a field in our DFT code, 4 runs (97 atoms): 23 to 30 s each on one H100."]}